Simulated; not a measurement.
{"formula": "Ag2TiTeO6", "space_group": "R3", "property": "orbital make-up of the electronic states", "method": {"name": "r²SCAN, with Löwdin's projections of the states", "program": "our DFT code", "known_error": "In our tests on 61 crystals, our DFT code and VASP agreed within 0.05 eV on a centre and 1 point on a share nine times in ten, but another choice of orbitals often changes a share by 10 to 60% of itself, and typically moves a centre by 0.1 eV, or by 0.3 for an early metal's d and 0.7 for a metal's p."}, "notes": ["Our DFT code projects the states on free atoms' orbitals, made orthogonal by Löwdin's method, and our own script averages over energy, so counts and shares are approximate.", "A shell's centre is the mean energy of the middle 80% of its filled states, over all its element's atoms, and its marks are the means around their 10% and 90% points. Its count includes its share of the bonds, so a formally empty shell has one too.", "What a shell has below the lowest energy that is counted, as in the 2s bands of N, O and F, is left out, so its count can be short.", "Energies are from the valence-band top, and states are counted down to −12 eV, or −17 for Te 5s. A shell may have gaps between its marks, so its centre is a mean and needn't be a level. Weight in a distant band can pull a mark far out, and the centre too.", "The shares of the highest filled and the lowest empty state are means over any states that are degenerate with them. Those within 0.3 eV can differ, since a flatter band nearby can outweigh that state.", "The rest of the states lies in shells that aren't named, such as most elements' outer s, or in no orbital, as between the atoms. At the lowest empty state it is so large that the named shells are a poor description. Most metals' empty p shells aren't projected on, so their neighbours' counts and shares take in part of that weight.", "These states are calculated without spin–orbit coupling, which would split Te 5p.", "The remaining notes are on the crystal's structure and ground state.", "r²SCAN puts Cu's and Ag's filled d levels too high, so such a compound's gap is typically 0.8 to 1.5 eV too narrow, and can close."], "structure": {"cell": {"a": 5.242, "c": 16.59}, "sites": [["Ag", "3a", 0, 0, 0], ["Ag", "3a", 0, 0, 0.2819], ["Ti", "3a", 0, 0, 0.4804], ["Te", "3a", 0, 0, 0.7997], ["O", "9b", 0.0032, 0.3928, 0.0721], ["O", "9b", 0.0588, 0.7121, 0.5368]], "relaxed_in": "r²SCAN", "starting_structure": "a calculated one, made by putting other elements into a structure from the Materials Project or the Crystallography Open Database and relaxing it with the learned potential PET-OMat"}, "values": {"filled_shells": {"Ag 4d": {"electrons_per_atom": 9.9, "centre_eV": -1.38, "lower_mark_eV": -3.2, "upper_mark_eV": -0.3}, "Ti 3d": {"electrons_per_atom": 1.9, "centre_eV": -3.87, "lower_mark_eV": -6.4, "upper_mark_eV": -1.1}, "Te 5s": {"electrons_per_atom": 0.7, "centre_eV": -10.13, "lower_mark_eV": -10.3, "upper_mark_eV": -7.8}, "Te 5p": {"electrons_per_atom": 1.2, "centre_eV": -6.28, "lower_mark_eV": -6.6, "upper_mark_eV": -4.0}, "O 2p": {"electrons_per_atom": 5.0, "centre_eV": -3.48, "lower_mark_eV": -6.2, "upper_mark_eV": -1.2}}, "shares_within_0.3_eV_of_the_valence_band_top_percent": {"Ag 4d": 61, "O 2p": 34, "Ti 3d": 2, "the rest": 3}, "shares_within_0.3_eV_of_the_conduction_band_bottom_percent": {"Ti 3d": 33, "O 2p": 21, "Te 5s": 17, "Ag 4d": 1, "the rest": 29}, "shares_of_the_highest_filled_state_percent": {"Ag 4d": 60, "O 2p": 35, "Ti 3d": 2, "the rest": 3}, "shares_of_the_lowest_empty_state_percent": {"O 2p": 20, "Ti 3d": 19, "Te 5s": 16, "Ag 4d": 1, "the rest": 44}}, "ground_state": {"method": "r²SCAN", "program": "our DFT code", "energy_above_hull_meV_per_atom": 0, "magnetic_order": "none"}, "run_times": {"this_property": ["Our DFT code, r²SCAN single point with density of states (10 atoms, 6×6×6 k-mesh, 13×13×13 k-mesh for the density of states): 31 s on 16 vCPUs (AMD EPYC)."]}}